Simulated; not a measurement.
{"formula": "Pd12CuAg3", "space_group": "P4/mmm", "property": "magnetic ground state among collinear orders", "method": {"name": "r²SCAN", "program": "dft", "known_error": "On metals with no moment on V to Ni or in an f shell in our tests, it told rightly whether a magnet has a net moment or is an antiferromagnet in 4 of 7, gave moments to 7 of 18 that have no magnetic order, and made weak magnets' moments several times too large. Its competing phases and elements may have used any of our builds. Put on one zero, their energies agreed within 0.13 meV per atom in nine of ten, but about one magnetic run in fifty ended in another state."}, "notes": ["The moments are spins alone, and a site's is that within a sphere whose radius is about 0.4 of its atom's shortest bond.", "A label such as Pd1 counts that element's sites, in the structure's order."], "caution": "Some of these results are doubtful; see the notes after them.", "values": {"magnetic_order": "ferromagnetic", "kind_of_order_is_decided_in_this_method": false, "net_moment_μB_per_formula_unit": 1.86, "magnetisation_T": 0.09, "site_moments_μB": {"Pd1": 0.16, "Pd2": 0.18, "Pd3": 0.14, "Pd4": 0.16, "Pd5": 0.16}, "spin_polarisation_at_fermi_level_percent": -16, "list_of_orders": [{"order": "parallel spins (0.1 μB on Pd)", "energy_meV_per_magnetic_atom": 0}, {"order": "no moments", "energy_meV_per_magnetic_atom": 0.2}]}, "structure": {"cell": {"a": 3.931, "c": 15.65}, "sites": [["Pd", "1a", 0, 0, 0], ["Pd", "1b", 0, 0, 0.5], ["Pd", "2g", 0, 0, 0.2451], ["Pd", "4i", 0, 0.5, 0.1178], ["Pd", "4i", 0, 0.5, 0.3727], ["Cu", "1c", 0.5, 0.5, 0], ["Ag", "1d", 0.5, 0.5, 0.5], ["Ag", "2h", 0.5, 0.5, 0.2455]], "relaxed_in": "r²SCAN", "starting_structure": "a calculated one from the Alexandria database"}, "ground_state": {"method": "r²SCAN", "program": "dft", "energy_above_hull_meV_per_atom": 9}, "notes_on_the_results": {"notes": ["By their coarse meshes of k-points, the list's energies can be several meV off.", "The polarisation is averaged over about 0.1 eV, and is negative since it favours the minority spin.", "The magnetic order is undecided, since the lowest states are too close to rank with confidence. One of them has no moments, and the values are for another. DFT often gives a metal weak moments that the real one lacks, so this one's may not be real.", "This is the lowest state found from 11 collinear starts. The list's distances and energies, per Pd, are from rougher runs with fewer k-points, on the structure relaxed from parallel spins. With the two compared states relaxed and with the full k-points, the best other state lies 0.9 meV per Pd higher."]}}